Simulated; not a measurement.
{"formula": "Ba2MgP2", "space_group": "Cmc2_1", "property": "vacancy", "of": {"defect": "P vacancy", "site": ["P", "4a", 0, 0.4458, 0.8061], "charge": 0}, "method": {"name": "r²SCAN+rVV10 supercell, relaxed in a fixed cell", "program": "dft", "known_error": "In 25 pure metals the vacancy's energy was 0.3 eV from the measured one on average and up to 1.1 eV off, and five vacancies other than O's in compounds with a gap were 0.2 to 1.1 eV too low; no alloy or metallic compound was checked, and of magnetic compounds only two oxides, whose O vacancies were 0.3 and 0.9 eV too high."}, "notes": ["It is in a supercell of 60 atoms that repeats every 13.4 Å.", "In the compound the chemical potential of P is at most its element's, and wherever it is lower, the vacancy costs less by as much.", "This functional tends to spread electrons that may really be localised, with a distortion and a deep level, and no starting structure was made to localise a single one.", "Only the neutral defect was calculated, though in a crystal with a gap a charged one may cost less.", "An element's sites are numbered in the order in which the structure lists them.", "The remaining notes are on the crystal's structure and ground state.", "The gap in r²SCAN+rVV10 is typically 20 to 30% too narrow, by our tests."], "values": {"formation_energy_with_its_atom_put_in_its_element_eV": 3.68, "the_same_with_no_atom_moved_eV": 3.92, "element_as": "black P (space group Cmce; measured enthalpies usually start from red P or else from white P, which lies higher)", "change_of_net_moment_muB": null}, "structure": {"cell": {"a": 4.468, "b": 16.898, "c": 8.002}, "sites": [["Ba", "4a", 0, 0.0445, 0], ["Ba", "4a", 0, 0.2033, 0.3273], ["Mg", "4a", 0, 0.4074, 0.1397], ["P", "4a", 0, 0.1674, 0.7097], ["P", "4a", 0, 0.4458, 0.8061]], "relaxed_in": "r²SCAN+rVV10", "starting_structure": "a calculated one, made by putting other elements into a structure from the Materials Project or the Crystallography Open Database and relaxing it with the learned potential PET-OMat"}, "ground_state": {"method": "r²SCAN+rVV10", "program": "dft", "energy_above_hull_meV_per_atom": 0, "magnetic_order": "none"}, "notes_on_the_results": {"notes": ["Of the sites that DFT relaxed, the cheapest is P2.", "Relaxing moves the nearest atoms: 2 Mg by 0.22 Å outwards on average; 2 Ba by 0.04 Å inwards.", "It has a moment of 0.51 μB. This cell's electrons don't divide between the spins in whole numbers, as a lone defect's would, so its moment is unsure. The crystal's gap in r²SCAN+rVV10 is 1.20 eV, and the vacancy leaves 2.0 electrons in it, about 0.6 eV above the valence band, and 1.0 electrons in the conduction band or near it. Electrons or holes crowd the band of so small a cell, and an estimate of that, 0.14 eV, has been taken off the energy. Even so, the vacancy's energy can lie 0.5 eV from a lone one's.", "A learned potential (PET-OMat) gave DFT its first guesses, and found no other low minimum by pushing the atoms around this vacancy. Also relaxed: P1, 0.08 eV higher (its largest move is Ba's 0.12 Å and its highest filled level lies about 1.2 eV above the valence band)."]}, "run_times": {"this_property": ["The learned potential PET-OMat, relaxations of a supercell with a vacancy (59 atoms, 2 defect positions): 70 s on 16 vCPUs (AMD EPYC).", "r²SCAN+rVV10 relaxation in a fixed cell, 5 runs (4 k-points): from 30 s (59 atoms, 5 steps) to 2.1 min (59 atoms, spin-polarised, 4 steps) on 16 vCPUs (Intel Xeon), summing to 5.2 min.", "r²SCAN+rVV10 single point, 8 runs (59 atoms, spin-polarised): from 31 s to 2.3 min (both of those: 4 k-points) on 16 vCPUs, summing to 9.6 min.", "r²SCAN+rVV10 single point (10 atoms, 48 k-points): 9 s on 4 vCPUs (Intel Xeon).", "r²SCAN+rVV10 single point (10 atoms, 24 k-points): 9 s on 4 vCPUs (Intel Xeon Platinum 8488C).", "Together these used 4.3 vCPU-hours.", "Its runs, timed or not, include those on the perfect crystal, but not any shared ones behind its element's energy."]}}